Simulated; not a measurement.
{"formula": "Bi4B6O15", "space_group": "C2/c", "property": "band gap", "method": {"name": "HSE06, without phonons or spin–orbit coupling, but for the values that name the coupling", "program": "dft", "known_error": "In our tests on 56 compounds of Tl, Pb or Bi, HSE06 without spin–orbit coupling missed the measured gap by 0.5 eV on average, and was usually too wide."}, "notes": ["HSE06's band edges were sought on its k-mesh, at points where the ground state's bands lie at or near their edges, and where its own levels pointed to a narrower gap. So a place that symmetry doesn't fix is usually taken from those bands, and is only rough.", "The change that spin–orbit coupling makes to the gap is from HSE06 made self-consistent with it.", "HSE06's band edges weren't searched for again with the coupling, so its gap with that may really be narrower.", "In our tests on 16 gaps under 4 eV, HSE06 with the coupling was 0.2 eV narrower than measured on average, and it can be 1 eV narrower in an ionic crystal.", "Coordinates of k are in the reciprocal axes of the conventional cell."], "caution": "The crystal's structure or ground state is in some doubt; see the notes after the results.", "values": {"band_gap_eV": 4.62, "gap_type": "indirect", "valence_top_at": "near k = (0, 0.44, 0)", "conduction_bottom_at": "zone-boundary point k = (0.5, 0.5, −0.5)", "least_direct_gap_eV": 4.66, "least_direct_gap_at": "zone-boundary point k = (0.5, 0.5, −0.5)", "band_gap_with_spin_orbit_eV": 4.02, "gap_type_with_spin_orbit": "indirect, but nearly direct", "least_direct_gap_with_spin_orbit_eV": 4.05}, "structure": {"cell": {"a": 11.828, "b": 4.531, "c": 19.432, "beta": 98.09}, "sites": [["Bi", "8f", 0.1293, 0.1889, 0.0934], ["Bi", "8f", 0.1461, 0.1996, 0.2999], ["B", "8f", 0.0665, 0.2771, 0.6965], ["B", "8f", 0.0989, 0.2943, 0.9117], ["B", "8f", 0.1694, 0.2065, 0.4723], ["O", "4e", 0, 0.847, 0.25], ["O", "8f", 0.0131, 0.1893, 0.6262], ["O", "8f", 0.0765, 0.4083, 0.1997], ["O", "8f", 0.0855, 0.4015, 0.4364], ["O", "8f", 0.1279, 0.0954, 0.9712], ["O", "8f", 0.1771, 0.1194, 0.7092], ["O", "8f", 0.1826, 0.2856, 0.8631], ["O", "8f", 0.2111, 0.274, 0.5485]], "relaxed_in": "r²SCAN", "starting_structure": "a calculated one from the Materials Project"}, "ground_state": {"method": "r²SCAN", "program": "dft", "energy_above_hull_meV_per_atom": 1, "band_gap_eV": 3.88, "band_gap_with_spin_orbit_eV": 3.28, "magnetic_order": "none"}, "notes_on_the_results": {"notes": ["The remaining notes are on the crystal's structure and ground state.", "The ground state's band edges weren't searched for again with spin–orbit coupling, so its gap with that may be too wide."]}, "run_times": {"this_property": ["HSE06 single point with band energies, 2 runs (50 atoms, 12 k-points): 37 s (bands at 4 k-points) and 41 s (bands at 2 k-points) on 16 vCPUs (AMD EPYC).", "HSE06+SOC single point with band energies (50 atoms, 12 k-points, bands at 2 k-points): 2.6 min on 32 vCPUs (AMD EPYC).", "Together these used 1.8 vCPU-hours."]}}